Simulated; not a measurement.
{"formula": "SrCa2N2", "space_group": "P-3m1", "property": "large polarons", "method": {"name": "r²SCAN, by Fröhlich's model and Feynman's solution of it, from the band masses, the Born charges and the vibrations at Γ", "program": "dft", "known_error": "In our tests on six simple semiconductors and halides, the electrons' coupling lay within 20% of the value that follows from measurements in five (listed by Devreese, arXiv:cond-mat/0004497) and was half of it in CuCl (whose measured phonon we took from memory), and holes, edges of d or f bands and compounds of Pb, Bi or Po weren't tested."}, "notes": ["Masses are in electron masses, at the polar phonons' energy from each band edge, and α is the Fröhlich coupling. The model leaves out short-range forces, which can trap a carrier whatever its α.", "The remaining notes are on the crystal's structure and ground state.", "The gap in r²SCAN is typically 20 to 30% too narrow, by our tests."], "structure": {"cell": {"a": 3.973, "c": 6.75}, "sites": [["Sr", "1a", 0, 0, 0], ["Ca", "2d", "1/3", "2/3", 0.3515], ["N", "2d", "1/3", "2/3", 0.7442]], "relaxed_in": "r²SCAN", "starting_structure": "a calculated one from the Alexandria database"}, "values": {"electron_frohlich_coupling": 1.32, "electron_polaron_binding_meV": 63, "electron_polaron_mass_m_e": 0.36, "hole_frohlich_coupling": 3.23, "hole_polaron_binding_meV": 159, "hole_polaron_mass_m_e": 3.6, "mean_longitudinal_polar_phonon_meV": 47}, "ground_state": {"method": "r²SCAN", "program": "dft", "energy_above_hull_meV_per_atom": 37, "magnetic_order": "none"}, "notes_on_the_results": {"notes": ["ε∞ is 5.50 and ε₀ is 24.0, and 1/ε∞ − 1/ε₀, as a mean over directions, is 0.140. The longitudinal polar modes that screen most lie between 15 and 66 meV. One mean stands for them only roughly.", "Electrons, at Γ: the conductivity mass is 0.28, and α uses ⟨√m⟩² = 0.28. Summed over the polar modes, α is 1.32, and with a mean phonon of 47 meV the length √(ħ/2mω) is 16.9 Å. The polaron is bound by 62.7 meV, and its mass is 0.36. Another valley at M, 0.10 eV further from the gap, is left out.", "Holes, at M: the conductivity mass is 1.5, and α uses ⟨√m⟩² = 1.7. Summed over the polar modes, α is 3.23, and with a mean phonon of 47 meV the length √(ħ/2mω) is 6.9 Å. The polaron is bound by 159 meV, and its mass is 3.6. With the band's anisotropy, the coupling is taken to add to the polaron's mass as α = 3.73 would in a round band. By direction and band, the masses run from about 0.91 to 4.7 or more, so one mass stands for them only roughly."]}, "run_times": {"this_property": ["r²SCAN DFPT Γ-point phonons, permittivity and Born charges with their ground state (5 atoms, 196 k-points, further k-points of its own for the field's response): 14 s on 16 vCPUs (AMD EPYC).", "r²SCAN single point with band energies, 5 runs (5 atoms, 144 k-points): from 4 s (bands at 5 k-points) to 6 s (bands at 98 k-points) on 4 vCPUs (Intel Xeon), summing to 25 s.", "Together these used 5.4 vCPU-minutes."]}}